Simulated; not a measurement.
{"formula": "CaAlF5", "space_group": "C2/c", "property": "point defect", "of": {"defect": "interstitial Ca"}, "method": {"name": "DD-RSH-CAM supercell at one k-point, with the atoms held where r²SCAN left them after a search in PBEsol, and corrected for its size", "program": "VASP 6.6.1, with our DFT code for the band gap and the permittivities, and pydefect 0.10.1 for the correction", "known_error": "This sort of defect wasn't checked systematically, but donors' levels deeper than 0.1 eV were 0.4 eV from measured ones on average, and anion vacancies' 0.2 eV."}, "notes": ["Charges from +2 to 0 were calculated, in a supercell of 70 atoms whose images lie 9.7 Å apart. There, at one mean-value k-point, away from Γ, VASP relaxed seven defect structures with PBEsol, and then, with r²SCAN, the best at each charge that the defect held. A relaxation stops, often at its first step in the second functional, once it is predicted to gain under 4 meV more in the first or 8 meV in the second, and that gain is counted. One that runs out of steps may have up to 50 meV left. The size correction (after Kumagai and Oba) uses a static permittivity of 4.4 to 6.6 by axis.", "Only its likeliest places were calculated, so a lower one may have been missed. Only the nearest neighbours are listed, so longer bonds may be left out.", "In our tests on seven alkali halides, DD-RSH-CAM's gap was within 0.45 eV of the measured one in five, and 0.8 and 1.3 eV too wide in the two fluorides. So this gap may be too wide, and levels may lie nearer one edge or both than is given.", "The remaining notes are on the crystal's structure and ground state.", "The gap of a halide in r²SCAN is typically 25 to 35% too narrow, by our tests."], "caution": "Some of these results are doubtful; see the notes after them.", "values": {"host_band_gap_eV": 14.37, "stable_charges": [2, 1, 0], "further_charges_may_be_stable": true, "transition_levels": [{"charges": "+2/+1", "above_valence_band_eV": 11.72, "below_conduction_band_eV": 2.65}, {"charges": "+1/0", "above_valence_band_eV": 12.87, "below_conduction_band_eV": 1.5}]}, "structure": {"cell": {"a": 8.722, "b": 6.311, "c": 7.324, "beta": 114.95}, "sites": [["Ca", "4e", 0, 0.4553, 0.25], ["Al", "4a", 0, 0, 0], ["F", "4e", 0, 0.0598, 0.25], ["F", "8f", 0.0123, 0.2836, 0.9725], ["F", "8f", 0.2219, 0.0188, 0.6139]], "relaxed_in": "r²SCAN", "starting_structure": "a measured one from the Crystallography Open Database"}, "ground_state": {"method": "r²SCAN", "program": "our DFT code", "energy_above_hull_meV_per_atom": 5, "magnetic_order": "none"}, "notes_on_the_results": {"notes": ["VASP then ran DD-RSH-CAM on three of the defect's structures and on the perfect cell, with the atoms held. Those are the states that were stable in r²SCAN or might become so, and the hybrid hasn't tested any other charge. The valence-band top is the perfect cell's highest level, moved by r²SCAN's step from its k-point to the true top, and the gap of 14.4 eV is DD-RSH-CAM's by our DFT code. DD-RSH-CAM's share of exact exchange falls from 100% at short range to 51% at long range, which is the inverse of the crystal's electronic permittivity, and is half way between at 0.3 Å.", "As the Fermi level rises through the gap, the defect's charge goes from +2 to +1, then 0. (+2/+1) lies 11.72 eV above the valence-band top and 2.65 eV below the conduction-band bottom. (+1/0) lies 12.87 eV above the valence-band top and 1.50 eV below the conduction-band bottom. No negative state was found to be stable in the gap.", "Counting from the valence-band top, the study from r²SCAN's energies, in HSE06's gap of 9.6 eV, has (+2/+1) at 7.84 eV; (+1/0) at 8.94 eV. That puts (+2/+1) 1.79 eV and (+1/0) 0.70 eV below HSE06's conduction-band bottom.", "At a charge of +2, it has 7 F at 2.19 to 2.33 Å. At a charge of +1, with one unpaired electron and 46% of the atoms' spin on one Ca, it has 7 F at 2.24 to 2.46 Å. At a charge of 0, it has 7 F at 2.28 to 2.63 Å.", "No run was made at a negative charge, since the search stops where PBEsol shows no level of the defect's own for more electrons, so such a state isn't ruled out."]}, "run_times": {"this_property": ["Our DFT code, r²SCAN DFPT permittivity and Born charges with their ground state (14 atoms, 60 k-points, further k-points of its own for the field's response): 8 s on 16 vCPUs (AMD EPYC).", "Our DFT code, RPA@r²SCAN dielectric matrix at one q-point with its ground state (14 atoms, 4 k-points, 762 empty bands, 150 eV screening cutoff): 21 s on 16 vCPUs (AMD EPYC).", "Our DFT code, DD-RSH-CAM single point (14 atoms, 32 k-points): 38 s on 16 vCPUs (AMD EPYC).", "Our DFT code, DD-RSH-CAM's screened stand-in single point with band energies (14 atoms, 32 k-points, bands at 2 k-points): 38 s on 16 vCPUs (AMD EPYC).", "Our DFT code, r²SCAN single point (14 atoms, 60 k-points): 7 s on 4 vCPUs (AMD EPYC).", "Our DFT code, HSE06 single point with band energies (14 atoms, 32 k-points, bands at 2 k-points): 44 s on 16 vCPUs (AMD EPYC).", "Our DFT code, r²SCAN single point with band energies (14 atoms, 100 k-points, bands at 4 k-points): 11 s on 4 vCPUs (AMD EPYC).", "Our DFT code, r²SCAN DFPT Γ-point phonons, permittivity and Born charges with their ground state (14 atoms, 60 k-points, further k-points of its own for the field's response): 19 s on 16 vCPUs (AMD EPYC).", "pydefect, finite-size charge corrections, 9 runs: 2 to 3 s each on 4 vCPUs (AMD EPYC), summing to 22 s.", "Its runs, timed or not, include those on the perfect crystal, and the semilocal search for the defect's structures."]}}